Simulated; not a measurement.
{"formula": "Rb3IrH6", "space_group": "Fm-3m", "property": "refractive index and optical absorption", "method": {"name": "r²SCAN by independent particles, moved to HSE06's gap, without excitons, local fields, phonons or spin–orbit coupling", "program": "dft", "known_error": "In our tests on 54 crystals with direct gaps over 1.2 eV, it missed the refractive index measured below the gap by 3% on average, while Abbe numbers were about a quarter too high, and absorption near the edge was often only half the measured."}, "notes": ["If p, d or f levels of Ir form a band edge, spin–orbit coupling mixes them, which can brighten a weak or forbidden transition, though not one that parity forbids.", "If this gap lies between the filled and the empty d levels of Ir, excitations within that shell can absorb light far below it.", "The onsets share the error of HSE06's gap. In our tests on nine compounds of Pd, Pt or Ir without moments, none an oxide, fluoride or chloride, HSE06 missed the measured gap by 0.3 eV on average, either way.", "The remaining notes are on the crystal's structure and ground state.", "The gap in r²SCAN is typically 20 to 30% too narrow, by our tests.", "With spin–orbit coupling a gap in r²SCAN is usually too narrow, so it needn't be nearer the real one than the gap without."], "caution": "Some of these results are doubtful; see the notes after them.", "structure": {"cell": {"a": 8.681}, "sites": [["Rb", "4a", 0, 0, 0], ["Rb", "8c", 0.25, 0.25, 0.25], ["Ir", "4b", 0.5, 0.5, 0.5], ["H", "24e", 0.3071, 0, 0]], "relaxed_in": "r²SCAN", "starting_structure": "a calculated one from the Alexandria database"}, "values": {"refractive_index_at_long_wavelengths": 1.81, "electronic_permittivity": 3.27, "refractive_index_at_589_nm": 1.85, "abbe_number": 29, "onset_of_direct_absorption_at_1_per_μm_eV": 5.18, "onset_above_band_gap_eV": 0.67, "onset_of_direct_absorption_at_10_per_μm_eV": 5.68, "direct_absorption_at_589_nm_per_μm": 0, "efficiency_of_an_ideal_solar_cell_0.5_μm_thick_by_direct_absorption_percent": 0.0}, "ground_state": {"method": "r²SCAN", "program": "dft", "energy_above_hull_meV_per_atom": 0, "magnetic_order": "none"}, "notes_on_the_results": {"notes": ["Every transition is moved up by 0.93 eV, which makes the least direct gap 4.52 eV, as in HSE06. That is also its band gap.", "The transition across r²SCAN's least direct gap, at X, is forbidden or nearly so: its Kane energy 2|p|²/m is under 0.01 eV. The first transition at that point whose mean Kane energy is 1 eV or more lies 1.01 eV higher.", "Direct absorption that is under 1 per μm, but can still matter in a thick piece, begins at the least direct gap of 4.52 eV.", "Up to 12 eV, the mean ε₂, smoothed by 0.1 eV, has peaks of 7.9 at 6.5 eV, 5.7 at 7.6 eV, 2.4 at 10.0 eV and 1.9 at 11.3 eV.", "Spin–orbit coupling, which is left out, narrows the least direct gap by 0.36 eV, and may move the onsets by as much."]}, "run_times": {"this_property": ["HSE06 single point with band energies (10 atoms, 3×3×3 k-mesh, bands at 4 k-points): 7 s on 16 vCPUs (Intel Xeon).", "r²SCAN single point with independent-particle optics (10 atoms, 5×5×5 k-mesh, 64 bands, k·p interpolation between the k-points): 9 s on 4 vCPUs (AMD EPYC).", "r²SCAN single point with independent-particle optics (10 atoms, 5×5×5 k-mesh, 1 k-point for the optics, 25 empty bands): 3 s on 4 vCPUs (AMD EPYC).", "Together these used 2.7 vCPU-minutes."]}}